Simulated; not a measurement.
{"material": "amorphous SiO₂/largely crystalline HfO₂ with an oxide layer of 50% Al and 50% Mg, at 3.6×10¹⁴ cations/cm²", "family": "thinner and thicker dipole layers between amorphous silica and largely crystalline hafnia", "design": {"dopant": "Mg", "codopant": "Al", "share": 50, "cations": 4}, "added_cations_1e14_per_cm2": {"Al": 1.81, "Mg": 1.81}, "method": "Learned potentials made this structure. NEP89 quenched the two films, and PET-MAD relaxed them, and then, with every mass set to 25 u, melted the middle of the stack at 5000 K, held it at 3200 K for 4.5 ps, cooled it to 1400 K in 9 ps and then to 100 K, and relaxed it. r²SCAN at 500 eV (PAW, Γ point, dipole correction) then relaxed it for up to 12 steps, towards 0.12 eV/Å. Atoms tagged 0 stayed where the potentials put them, and those tagged 2 moved as one body. The undoped stacks' and crystalline oxides' values were calculated beforehand in the DFT code, with the same PAW files. A threshold shift is the vacuum step of a blank, which is the same stack with a layer of HfO₂, less this stack's. The blank's layer has as many cations as this one. What HSE06 adds to the blank is taken from a blank with eight. No cell was tested for whether bonds still join the silica to the hafnia.", "check_against_measurements": "At this dose the method failed its check. With La, Al and Y, mean shifts from the blank were 0.165 V off, where predicting no shift gives 0.166, though the three came out in the measured order. From the stack with no layer, which wasn't the check's zero, they were 0.05 V off. The measured values were interpolated or scaled from other doses, and the other elements and quantities are unchecked at this one. Measured with Al alone, in other stacks: +40 mV for each 10¹⁴/cm² (Suarez-Segovia et al., IEEE Electron Device Letters), and +0.12 V for 0.56 nm of its oxide (Zheng et al., IEEE Transactions on Electron Devices, 2022). Measured with Mg alone, in other stacks: −0.2 V (Ritzenthaler et al., ICICDT 2015) and −0.5 V (Sato et al., VLSI Symposium 2008), both at unknown doses.", "limits": "There is no silicon channel, gate metal or fixed charge, and the layer was put at the interface by hand. The potentials have no explicit long-range electrostatics. PET-MAD's energies favour large dipoles more than r²SCAN's do, so it probably exaggerates differences between layers. The slab's free faces can set its gap. The melt's height is fixed by an assumed volume for each oxide, which the added thickness mostly repeats.", "note": "This is one small glass. Its step scatters from glass to glass by 0.6 to 1.2 V, depending on the layer, so only the mean of many is a prediction. A state's shares are as the DFT code divides it among the atoms, and another division would give other shares.", "zero_of_the_shifts": "The blank only adds HfO₂ to HfO₂, which should shift nothing, yet its vacuum step lies 0.21 ± 0.05 V from that of the stack with no layer, for an unknown cause. So the zero of these shifts is unsure by about that much, and those from the blank were mostly more negative than the measured ones. This layer's mean shift is negative from the blank and positive from the stack with no layer, so the calculation doesn't show which way it moves a threshold.", "threshold_shift_of_all_cells_V": {"mean": -0.054, "standard_error": 0.075, "cells": 126, "mean_from_the_stack_with_no_layer": 0.156}, "r2SCAN": {"vacuum_step_hafnia_less_silica_eV": -2.07, "slab_gap_eV": 3.928, "highest_filled_state_shares": {"O": 0.95, "Si": 0.04, "Hf": 0.0, "Mg": 0.02, "Al": 0.0}, "lowest_empty_state_shares": {"O": 0.39, "Si": 0.0, "Hf": 0.61, "Mg": 0.0, "Al": 0.0}, "threshold_shift_V": 0.204, "largest_force_left_eV_per_angstrom": 0.119, "dopants": {"Al": {"effective_coordination_number": 4.06, "oxygen_bond_angstrom": 1.784, "share_of_its_oxygens_on_Si": 0.38, "share_of_its_oxygens_on_Hf": 0.75}, "Mg": {"effective_coordination_number": 3.55, "oxygen_bond_angstrom": 1.993, "share_of_its_oxygens_on_Si": 0.38, "share_of_its_oxygens_on_Hf": 0.62}}, "Si_O_Si_bridges": 43, "oxygens_on_one_Si": 10, "O_O_bonds": 0}, "structure_from_the_learned_potentials": {"cell_angstrom": [10.5, 10.5, 27.0], "elements": "O Si O O Si Si O O O O O Si O Si O Si O O Si O O O O Si Si O Si O Si O Si O O O Si Si O O Si O O O Si O Si O Si Si Si O O O Si Si O O O Si O O O O O O O Si O O O O O O O O O Hf Hf O O O O O O O O Hf O O O O O O O Hf O O O O O O Hf Hf O O O O Hf O Hf Hf O O O Hf Hf O O O O Hf O O O Hf O Hf O O O Hf Hf Hf O Hf O Hf O Hf Hf Hf Hf O O Hf Mg Al Al O O Mg O O O", "tags": "100000110010011000101101101111001010101110010001001100001110001000001010212211122222122112221212211112211111122111121221112122222222221111221111111111111", "positions_angstrom": [[8.486, 9.393, 9.446], [5.124, 1.172, 6.028], [5.323, 3.706, 8.366], [8.865, 1.651, 5.731], [7.66, 2.62, 6.25], [10.136, 1.412, 6.701], [7.152, 2.191, 12.379], [3.533, 1.043, 9.934], [8.237, 4.099, 5.997], [4.528, 6.225, 8.372], [10.345, 7.94, 12.264], [8.641, 9.618, 7.858], [7.549, 8.554, 5.006], [3.92, 1.981, 13.077], [1.293, 2.407, 9.792], [0.167, 6.698, 8.392], [8.772, 8.165, 7.156], [3.753, 8.69, 8.833], [2.861, 10.096, 9.281], [9.89, 0.076, 7.579], [9.569, 3.787, 10.066], [4.894, 0.92, 12.384], [0.75, 8.021, 7.596], [9.38, 7.09, 11.29], [10.144, 8.618, 13.747], [2.434, 0.303, 7.892], [7.248, 8.888, 10.386], [7.948, 7.826, 11.346], [2.811, 2.49, 10.215], [3.322, 3.948, 9.666], [5.025, 7.752, 8.416], [9.002, 6.321, 5.188], [6.118, 1.862, 10.098], [10.246, 2.674, 7.73], [7.931, 2.985, 13.553], [6.013, 2.256, 8.563], [2.779, 1.585, 14.173], [3.163, 4.462, 6.969], [10.224, 2.44, 9.391], [0.893, 4.426, 11.93], [6.769, 10.138, 11.272], [3.552, 1.296, 5.648], [1.809, 5.321, 6.666], [6.004, 10.154, 16.351], [9.44, 5.14, 6.216], [1.423, 5.681, 8.219], [2.34, 0.419, 6.282], [9.841, 4.277, 11.569], [8.935, 7.883, 5.547], [7.305, 10.165, 7.133], [1.672, 9.693, 10.241], [0.62, 3.285, 16.547], [4.047, 4.688, 8.361], [1.264, 8.144, 6.047], [5.156, 1.198, 7.666], [0.493, 4.634, 5.946], [6.164, 8.091, 9.518], [6.267, 1.154, 11.529], [9.41, 3.28, 12.83], [9.471, 5.82, 7.693], [0.996, 1.225, 5.876], [10.416, 8.448, 5.143], [9.02, 5.627, 11.808], [2.024, 6.709, 5.8], [6.22, 2.295, 5.538], [6.49, 9.203, 6.085], [7.465, 2.416, 7.854], [5.609, 8.139, 6.941], [10.165, 7.079, 9.871], [2.268, 9.375, 5.759], [9.588, 1.188, 10.117], [5.518, 10.246, 5.35], [4.568, 4.985, 21.944], [2.816, 0.03, 16.926], [7.052, 10.234, 20.176], [8.527, 3.234, 21.563], [9.881, 6.808, 17.832], [0.353, 10.399, 16.146], [0.946, 6.752, 16.59], [1.802, 3.231, 20.177], [4.57, 8.483, 21.94], [7.05, 3.235, 20.18], [9.775, 3.243, 19.976], [4.57, 1.484, 21.941], [0.341, 1.838, 14.535], [5.938, 4.985, 20.471], [4.528, 10.236, 19.984], [7.37, 4.339, 14.212], [8.099, 3.568, 16.929], [1.803, 6.731, 20.18], [2.128, 1.479, 21.991], [9.822, 1.486, 21.929], [8.406, 1.389, 18.138], [0.689, 4.982, 20.462], [9.804, 10.168, 13.309], [7.382, 8.486, 21.992], [2.127, 4.979, 21.992], [0.519, 1.423, 18.28], [5.626, 8.395, 18.406], [5.496, 1.46, 18.25], [1.663, 1.574, 16.167], [0.692, 8.48, 20.46], [4.524, 6.736, 19.985], [5.946, 4.997, 18.279], [8.434, 6.268, 16.613], [8.452, 10.396, 16.056], [7.569, 8.361, 16.136], [3.24, 5.103, 18.062], [4.599, 10.012, 17.756], [0.693, 1.48, 20.459], [7.383, 1.483, 21.99], [8.139, 1.851, 14.715], [6.102, 7.023, 16.157], [9.646, 10.293, 17.855], [4.567, 3.503, 17.874], [2.128, 8.482, 21.991], [4.695, 3.24, 13.67], [7.052, 6.734, 20.181], [1.805, 10.232, 20.174], [1.324, 3.174, 13.409], [3.486, 8.133, 17.002], [5.789, 3.019, 16.196], [9.821, 4.987, 21.936], [9.729, 3.138, 17.919], [9.823, 8.483, 21.932], [8.528, 6.732, 21.564], [4.523, 3.24, 19.986], [9.775, 6.735, 19.975], [7.381, 4.984, 21.994], [3.273, 3.23, 21.57], [8.529, 10.233, 21.561], [5.94, 1.484, 20.469], [9.778, 10.235, 19.975], [3.275, 10.23, 21.567], [0.564, 8.655, 18.244], [6.868, 4.958, 16.051], [3.247, 2.817, 16.538], [4.634, 6.62, 17.659], [3.274, 6.73, 21.57], [5.941, 8.485, 20.469], [7.05, 1.488, 16.636], [8.558, 8.524, 17.858], [0.127, 4.978, 18.379], [1.647, 8.666, 16.405], [10.454, 10.177, 10.892], [3.945, 3.814, 15.127], [9.537, 0.644, 14.76], [2.833, 2.556, 11.913], [8.855, 8.108, 14.616], [1.702, 4.922, 16.758], [2.265, 4.33, 14.653], [1.061, 8.482, 14.51], [4.672, 5.133, 16.016]]}, "structure_after_r2SCAN": {"cell_angstrom": [10.5, 10.5, 27.0], "elements": "O Si O O Si Si O O O O O Si O Si O Si O O Si O O O O Si Si O Si O Si O Si O O O Si Si O O Si O O O Si O Si O Si Si Si O O O Si Si O O O Si O O O O O O O Si O O O O O O O O O Hf Hf O O O O O O O O Hf O O O O O O O Hf O O O O O O Hf Hf O O O O Hf O Hf Hf O O O Hf Hf O O O O Hf O O O Hf O Hf O O O Hf Hf Hf O Hf O Hf O Hf Hf Hf Hf O O Hf Mg Al Al O O Mg O O O", "tags": "100000110010011000101101101111001010101110010001001100001110001000001010212211122222122112221212211112211111122111121221112122222222221111221111111111111", "positions_angstrom": [[8.527, 9.342, 9.432], [5.124, 1.172, 6.028], [5.323, 3.706, 8.366], [8.865, 1.651, 5.731], [7.66, 2.62, 6.25], [10.136, 1.412, 6.701], [7.41, 2.123, 12.276], [3.604, 1.031, 9.908], [8.237, 4.099, 5.997], [4.528, 6.225, 8.372], [10.568, 7.869, 12.204], [8.641, 9.618, 7.858], [7.549, 8.554, 5.006], [4.186, 1.989, 12.966], [1.336, 2.319, 9.85], [0.167, 6.698, 8.392], [8.772, 8.165, 7.156], [3.753, 8.69, 8.833], [2.885, 10.094, 9.275], [9.89, 0.076, 7.579], [9.776, 3.863, 10.037], [5.098, 0.869, 12.317], [0.75, 8.021, 7.596], [9.498, 7.068, 11.316], [10.669, 8.602, 13.65], [2.434, 0.303, 7.892], [7.328, 8.801, 10.381], [8.049, 7.772, 11.38], [2.873, 2.465, 10.184], [3.308, 3.943, 9.641], [5.025, 7.752, 8.416], [9.002, 6.321, 5.188], [6.188, 1.833, 10.078], [10.246, 2.674, 7.73], [8.265, 2.876, 13.414], [6.013, 2.256, 8.563], [3.105, 1.57, 14.088], [3.163, 4.462, 6.969], [10.276, 2.444, 9.386], [1.138, 4.531, 11.938], [6.93, 10.075, 11.272], [3.552, 1.296, 5.648], [1.809, 5.321, 6.666], [6.662, 10.1, 16.232], [9.44, 5.14, 6.216], [1.423, 5.681, 8.219], [2.34, 0.419, 6.282], [10.097, 4.302, 11.54], [8.935, 7.883, 5.547], [7.305, 10.165, 7.133], [1.719, 9.722, 10.267], [1.334, 3.289, 16.462], [4.047, 4.688, 8.361], [1.264, 8.144, 6.047], [5.156, 1.198, 7.666], [0.493, 4.634, 5.946], [6.182, 8.055, 9.535], [6.47, 1.102, 11.47], [9.739, 3.173, 12.698], [9.471, 5.82, 7.693], [0.996, 1.225, 5.876], [10.416, 8.448, 5.143], [9.222, 5.598, 11.87], [2.024, 6.709, 5.8], [6.22, 2.295, 5.538], [6.49, 9.203, 6.085], [7.465, 2.416, 7.854], [5.609, 8.139, 6.941], [10.187, 7.061, 9.864], [2.268, 9.375, 5.759], [9.578, 1.226, 10.118], [5.518, 10.246, 5.35], [5.272, 4.956, 21.786], [3.486, 0.003, 16.736], [7.756, 10.204, 20.018], [9.231, 3.205, 21.405], [10.53, 6.806, 17.68], [1.007, 10.343, 15.985], [1.565, 6.759, 16.405], [2.506, 3.202, 20.02], [5.274, 8.454, 21.783], [7.753, 3.206, 20.023], [10.479, 3.213, 19.818], [5.274, 1.455, 21.783], [0.713, 1.928, 14.535], [6.641, 4.956, 20.313], [5.232, 10.207, 19.826], [7.785, 4.259, 14.071], [8.826, 3.518, 16.69], [2.506, 6.702, 20.022], [2.832, 1.45, 21.833], [10.526, 1.457, 21.772], [9.092, 1.391, 18.043], [1.393, 4.952, 20.305], [10.333, 10.164, 13.176], [8.086, 8.456, 21.834], [2.831, 4.949, 21.835], [1.21, 1.395, 18.123], [6.341, 8.36, 18.23], [6.153, 1.411, 18.107], [2.269, 1.543, 16.043], [1.396, 8.451, 20.302], [5.228, 6.707, 19.827], [6.604, 4.958, 18.114], [9.041, 6.24, 16.543], [9.101, 10.414, 15.992], [8.121, 8.382, 16.118], [3.886, 5.077, 17.938], [5.236, 9.965, 17.608], [1.396, 1.451, 20.302], [8.087, 1.454, 21.833], [8.524, 1.721, 14.534], [6.72, 6.972, 16.015], [10.335, 10.278, 17.717], [5.195, 3.467, 17.702], [2.832, 8.453, 21.833], [5.052, 3.203, 13.518], [7.755, 6.704, 20.023], [2.509, 10.202, 20.016], [1.641, 3.294, 13.397], [4.131, 8.115, 16.893], [6.475, 3.017, 16.132], [10.525, 4.957, 21.779], [10.402, 3.127, 17.77], [10.526, 8.453, 21.774], [9.232, 6.703, 21.406], [5.226, 3.21, 19.828], [10.479, 6.706, 19.817], [8.084, 4.954, 21.836], [3.977, 3.201, 21.412], [9.233, 10.203, 21.403], [6.644, 1.454, 20.311], [10.482, 10.205, 19.817], [3.979, 10.201, 21.409], [1.261, 8.641, 18.078], [7.491, 4.923, 15.933], [3.9, 2.79, 16.332], [5.283, 6.594, 17.517], [3.978, 6.701, 21.412], [6.644, 8.455, 20.311], [7.702, 1.481, 16.56], [9.236, 8.522, 17.764], [0.796, 4.977, 18.228], [2.296, 8.65, 16.207], [10.563, 10.3, 10.982], [4.416, 3.904, 14.951], [10.029, 0.648, 14.616], [3.036, 2.589, 11.876], [9.438, 8.158, 14.624], [2.326, 4.956, 16.664], [2.75, 4.424, 14.535], [1.637, 8.46, 14.304], [5.272, 5.1, 15.877]]}, "run_times": ["melt and quench of 2 cells with the learned potential PET-MAD, 64 runs (153 atoms): 1,910 to 5,342 s each on 4 vCPUs (AMD EPYC, Intel Xeon).", "r²SCAN relaxation, 128 runs (153 atoms): 105 to 599 s each on 16 vCPUs (AMD EPYC, Intel Xeon).", "HSE06 single point, 3 runs (153 atoms): 315 to 392 s each on 16 vCPUs (AMD EPYC)."]}